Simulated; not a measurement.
{"formula": "Bi5Nb3O15", "space_group": "Pnc2", "property": "vacancy", "of": {"defect": "O vacancy", "charge": 0}, "method": {"name": "r²SCAN+rVV10 supercell, relaxed in a fixed cell", "program": "dft", "known_error": "In 25 pure metals the vacancy's energy was 0.3 eV from the measured one on average and up to 1.1 eV off, and O's in twelve oxides 0.8 eV and up to 1.9; no alloy or metallic compound was checked, and of magnetic compounds only two oxides, whose O vacancies were 0.3 and 0.9 eV too high."}, "notes": ["Only the neutral defect was calculated, though in a crystal with a gap a charged one may cost less.", "An element's sites are numbered in the order in which the structure lists them.", "The values leave out spin–orbit coupling.", "The remaining notes are on the crystal's structure and ground state.", "The gap in r²SCAN+rVV10 is typically 20 to 30% too narrow, by our tests."], "structure": {"cell": {"a": 21.428, "b": 5.459, "c": 5.53}, "sites": [["Bi", "2a", 0, 0, 0], ["Bi", "4c", 0.257, 0.0097, 0.0581], ["Bi", "4c", 0.3765, 0.5206, 0.0155], ["Nb", "2b", 0.5, 0, 0.0751], ["Nb", "4c", 0.1093, 0.0004, 0.5808], ["O", "2a", 0, 0, 0.6177], ["O", "4c", 0.0904, 0.771, 0.8681], ["O", "4c", 0.0885, 0.2445, 0.853], ["O", "4c", 0.1919, 0.0082, 0.5864], ["O", "4c", 0.3063, 0.7496, 0.3251], ["O", "4c", 0.3084, 0.2444, 0.3134], ["O", "4c", 0.4117, 0.5922, 0.6356], ["O", "4c", 0.4804, 0.2458, 0.3635]], "relaxed_in": "r²SCAN+rVV10", "starting_structure": "a calculated one from the Materials Project"}, "values": {"formation_energy_with_its_atom_put_in_its_element_eV": null, "element_as": null, "change_of_net_moment_muB": null}, "ground_state": {"method": "r²SCAN+rVV10", "program": "dft", "energy_above_hull_meV_per_atom": 14, "magnetic_order": "none"}, "notes_on_the_results": {"notes": ["Its energy isn't settled. The crystal itself has a lower form, into which the defect lets it relax. With the atom put back, the supercell of 184 atoms relaxes to 11 meV per atom under the crystal, or 2.05 eV in all. There O has moved furthest, by 0.41 Å, and to within 0.1 Å the space group is Pc. The electrons or holes that it frees crowd the bands of so small a supercell, which can make its energy far too high. In a supercell of 184 atoms that repeats every 11.1 Å, the calculation gave 1.96 eV for the vacancy on O7, against O₂ molecules. That is after 1.62 eV was taken off, by an estimate, for electrons or holes that crowd the bands. The vacancy is set against the supercell relaxed without it, which lies 2.05 eV under the undistorted crystal. A lone vacancy's energy in this crystal may be very different, so nothing here counts as a value. A learned potential (PET-OMat) finds the crystal itself ready to distort, as DFT does, so DFT started from the undistorted crystal. Other minima weren't looked for, and one may be lower."]}, "run_times": {"this_property": ["Choice of a supercell: 2 s on 16 vCPUs (AMD EPYC).", "The learned potential PET-OMat, relaxations of a supercell with a vacancy (183 atoms, 8 defect positions): 4.3 min on 16 vCPUs (AMD EPYC).", "r²SCAN+rVV10 relaxation in a fixed cell, 10 runs (3 k-points): from 2.5 min (184 atoms, 9 steps) to 8.8 min (183 atoms, 13 steps) on 16 vCPUs, summing to 47 min.", "r²SCAN+rVV10 single point, 19 runs: from 27 s (46 atoms, 48 k-points) to 5.5 min (184 atoms, 12 k-points) on 16 vCPUs, summing to 44 min.", "r²SCAN+rVV10 single point (46 atoms, 12 k-points): 20 s on 4 vCPUs (Intel Xeon).", "Together these used 26 vCPU-hours.", "Its runs, timed or not, include those on the perfect crystal, but not any shared ones behind its element's energy."]}}